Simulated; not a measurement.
{"formula": "Fr2CuScCl6", "space_group": "Fm-3m", "property": "electric field gradients and quadrupole couplings", "method": {"name": "r²SCAN+rVV10", "program": "dft", "known_error": "In our tests on 74 crystals, 83 quadrupole couplings of various elements lay typically 10% from the measured ones, and within 25% four times in five, though small ones can be far off."}, "notes": ["The gradients are for atoms at rest. Vzz is the tensor's principal value of largest size. A coupling is the size of eQVzz/h, for the isotope's tabulated quadrupole moment Q (Stone, IAEA, INDC(NDS)-0833, 2021).", "The values leave out spin–orbit coupling.", "The remaining notes are on the crystal's structure and ground state.", "Nearly all the compounds of Fr from which the hull is built are copies of like elements' compounds, so a missing competing phase is likelier than usual.", "r²SCAN binds monovalent Cu in halides too weakly against divalent Cu and the metal, by 0.3 to 0.5 eV for each Cu atom in our tests against measurement. So it makes the real CuCl, CuBr and CuI unstable, and halides with less Cu too stable.", "r²SCAN+rVV10 puts Cu's and Ag's filled d levels too high, so such a compound's gap is typically 1 to 2 eV too narrow, and can close."], "structure": {"cell": {"a": 10.168}, "sites": [["Fr", "8c", 0.25, 0.25, 0.25], ["Cu", "4a", 0, 0, 0], ["Sc", "4b", 0.5, 0.5, 0.5], ["Cl", "24e", 0.2528, 0, 0]], "relaxed_in": "r²SCAN+rVV10", "starting_structure": "a guess, made by putting other elements into another crystal's structure, with its cell estimated from like compounds, by learned potentials and a fit to DFT's volumes"}, "values": {"sites": {"Fr": {"Vzz_1e21_V_per_m2": 0.0}, "Cu": {"Vzz_1e21_V_per_m2": 0.0}, "Sc": {"Vzz_1e21_V_per_m2": 0.0}, "Cl": {"Vzz_1e21_V_per_m2": 9.09, "asymmetry": 0.0, "Vzz_axis": "along ⟨100⟩ (along its bonds to Cu and Sc)", "isotope": "35Cl", "quadrupole_coupling_size_MHz": 18.0, "highest_NQR_line_MHz": 8.98}}}, "ground_state": {"method": "r²SCAN+rVV10", "program": "dft", "energy_above_hull_meV_per_atom": 32, "magnetic_order": "none"}, "notes_on_the_results": {"notes": ["Among the atoms of Cl, Vzz lies along 3 different directions.", "By Löwdin's projections, Cl's p orbital along the axis of Vzz holds 1.78 electrons, and the two across it 1.92 each on average. These counts move charge from anions to cations, so they compare only between sites with like neighbours, and to about 0.03 electron. In our tests an imbalance of under 0.2 electron followed the gradient poorly."]}, "run_times": {"this_property": ["r²SCAN+rVV10 single point with electric field gradients (10 atoms, 6×6×6 k-mesh): 30 s on 4 vCPUs (Intel Xeon).", "r²SCAN+rVV10 single point (10 atoms, 6×6×6 k-mesh): 36 s on 4 vCPUs (Intel Xeon).", "Together these used 4.4 vCPU-minutes."]}}